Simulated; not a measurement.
{"formula": "SrAl2(P2O7)2", "space_group": "P-1", "property": "quasiparticle band gap", "method": {"name": "G₀W₀ from r²SCAN, without phonons or spin–orbit coupling, but for the values that name the coupling", "program": "dft", "known_error": "In our tests on 11 crystals to which it gave over 7 eV, G₀W₀ from r²SCAN missed the measured band gap by 0.45 eV on average and by up to 0.9, and was too wide in all five oxides and too narrow in three of four fluorides."}, "notes": ["For the gap with spin–orbit coupling, each band edge is moved as the coupling moves it in r²SCAN.", "Excitons absorb light below this gap: by some tens of meV in a covalent semiconductor, by up to several tenths of an eV in an oxide, and by 1 to 4 eV where molecular ions or separate groups, such as NO₂⁻ or VO₄³⁻, hold them.", "The DFT code gives the quasiparticle levels, and our own scripts extrapolate them in plane waves and k-points and interpolate them onto a denser mesh of k-points.", "Coordinates of k are in the reciprocal axes of the conventional cell."], "caution": "Some of these results are doubtful; see the notes after them.", "values": {"band_gap_eV": 8.97, "gap_type": "indirect, but nearly direct", "valence_top_at": "zone-boundary point k = (0, 0.5, −0.5)", "conduction_bottom_at": "Γ", "least_direct_gap_eV": 9.0, "least_direct_gap_at": "Γ", "numerical_error_eV": 0.1, "quasiparticle_weight_at_valence_top": 0.82, "quasiparticle_weight_at_conduction_bottom": 0.88, "gap_between_the_same_states_in_r²SCAN_eV": 6.12, "gap_between_the_same_states_with_bare_exchange_eV": 16.0, "band_gap_with_spin_orbit_eV": 8.97, "least_direct_gap_with_spin_orbit_eV": 9.0}, "structure": {"cell": {"a": 4.694, "b": 6.964, "c": 7.624, "alpha": 89.66, "beta": 87.01, "gamma": 74.29}, "sites": [["Sr", "1a", 0, 0, 0], ["Al", "1b", 0, 0, 0.5], ["Al", "1e", 0.5, 0.5, 0], ["P", "2i", 0.0257, 0.3796, 0.2474], ["P", "2i", 0.3875, 0.2333, 0.6946], ["O", "2i", 0.0937, 0.1845, 0.3436], ["O", "2i", 0.1407, 0.6434, 0.916], ["O", "2i", 0.1803, 0.0976, 0.6953], ["O", "2i", 0.1987, 0.451, 0.6364], ["O", "2i", 0.3023, 0.442, 0.2011], ["O", "2i", 0.358, 0.8205, 0.4378], ["O", "2i", 0.4762, 0.2502, 0.8851]], "relaxed_in": "r²SCAN", "starting_structure": "a guess, made by putting other elements into another crystal's structure, and relaxing or resizing it with learned potentials"}, "ground_state": {"method": "r²SCAN", "program": "dft", "energy_above_hull_meV_per_atom": 0, "band_gap_eV": 6.12, "magnetic_order": "none"}, "notes_on_the_results": {"notes": ["Other k-points, in another valley or along a flat band, lie so near an edge in energy that whether the gap is direct is too close to tell. Taken at face value, the valence band is about as high at a point near k = (−0.04, 0.27, 0.28) as at the zone-boundary point k = (0, 0.5, −0.5).", "In r²SCAN the valence-band top is at a point near k = (−0.04, 0.27, 0.31), where G₀W₀'s band is too near its own top to tell which is higher.", "On 32 k-points, with the screening and the empty bands cut off at 100 eV, G₀W₀'s gap is an unconverged 8.33 eV. Extrapolating the mesh, from 12 and 32 points, changes that by −0.01 eV. Extrapolating the basis, by runs with harder PAW files and cutoffs of up to 260 eV on a coarser mesh, and by a remainder that is fitted to higher cutoffs in small cells, changes it by +0.64 eV. The numerical error is about ±0.10 eV, mostly from the basis.", "Leaving out phonons usually makes so wide a gap wider than the real one, but G₀W₀ itself can fall short here, and the two errors then partly cancel: against measured gaps with the phonons' narrowing removed, G₀W₀ from r²SCAN was 0.3 eV too narrow in MgO and 0.9 in LiF.", "Spin–orbit coupling changes r²SCAN's gap by under 0.02 eV."]}, "run_times": {"this_property": ["G₀W₀@r²SCAN quasiparticle energies with their ground state, 4 runs (21 atoms): from 25 s (4 k-points, 604 bands, 100 eV screening cutoff) to 2.5 min (4 k-points, 1,221 bands, 165 eV screening cutoff) on 4 vCPUs (Intel Xeon), summing to 4.5 min.", "G₀W₀@r²SCAN quasiparticle energies with their ground state, 2 runs (21 atoms): 32 s (32 k-points, 604 bands, 100 eV screening cutoff) and 1.7 min (4 k-points, 2,349 bands, 260 eV screening cutoff) on 16 vCPUs (Intel Xeon).", "r²SCAN single point with band energies, 2 runs (21 atoms, 40 k-points): 15 s (bands at 2 k-points) and 18 s (bands at 16 k-points) on 4 vCPUs (Intel Xeon).", "r²SCAN+SOC single point with band energies (21 atoms, 40 k-points, with a search for the band edges over many further k-points): 25 s on 16 vCPUs (Intel Xeon).", "Together these used 62 vCPU-minutes."]}}